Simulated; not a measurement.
{"formula": "Ca3WO6", "space_group": "P2_1/c", "property": "relaxed structure and ground state", "method": {"name": "AM05", "program": "VASP 6.6.1", "in_general": "The crystal is relaxed with density functional theory in VASP, a plane-wave PAW code, using AM05, a GGA functional, with spin. DFT starts from a learned potential's guess (PET-MAD or PET-OMat) where that lies near the starting structure, and from the starting structure too where the guess goes far. A few collinear magnetic orders are tried wherever a moment survives, and the relaxation keeps the starting symmetry unless such an order lowers it. All this is at 0 K, for perfectly ordered crystals, without zero-point energy, spin–orbit coupling, a Hubbard U or long-range dispersion forces. VASP gives the energies, forces and stresses, and our own optimiser moves the atoms and the cell, with the stress corrected for the finite cutoff."}, "values": {"volume_Å3_per_atom": 12.76, "density_g_per_cm3": 5.21, "band_gap_eV": 3.22, "least_direct_gap_eV": 3.43, "magnetic_order": "none"}, "structure": {"cell": {"a": 5.512, "b": 5.8, "c": 9.681, "beta": 124.47}, "sites": [["Ca", "2a", 0, 0, 0], ["Ca", "4e", 0.2251, 0.058, 0.7422], ["W", "2d", 0.5, 0, 0.5], ["O", "4e", 0.1654, 0.1765, 0.4496], ["O", "4e", 0.2579, 0.7255, 0.4259], ["O", "4e", 0.3923, 0.0564, 0.2754]], "relaxed_in": "AM05", "starting_structure": "a measured one from the Crystallography Open Database", "before_relaxation": {"space_group": "P2_1/c", "cell": {"a": 5.552, "b": 5.81, "c": 9.728, "beta": 124.61}, "sites": [["Ca", "2a", 0, 0, 0], ["Ca", "4e", 0.2294, 0.0569, 0.7442], ["W", "2d", 0.5, 0, 0.5], ["O", "4e", 0.1676, 0.1755, 0.4505], ["O", "4e", 0.2641, 0.7248, 0.4306], ["O", "4e", 0.387, 0.0526, 0.2746]]}}, "measured": ["Measured at an unlisted temperature: a = 5.552 Å, b = 5.810 Å, c = 9.728 Å and β = 124.61° (Day et al., Journal of Solid State Chemistry, 2011; COD 1563081). The relaxed volume is 1.2% smaller. In the measured cell, the relaxed fractional coordinates put every atom within 0.04 Å of its measured place."], "notes_on_the_results": {"notes": ["Relaxed Ca₃WO₆: space group P2_1/c, 20 atoms in the primitive cell, 12.76 Å³ per atom, 5.21 g/cm³", "Neighbours: Ca1 has 6 O (2 at 2.26 and 4 at 2.32 Å) [CaO₆ octahedron, angles 84 to 96°]. Ca2 has 8 O at 2.31 to 3.00 Å [1 more O at 3.38 Å]. W has 6 O (2 at 1.92, 2 at 1.93 and 2 at 1.94 Å) [WO₆ octahedron]. O1 has 1 W at 1.92 Å and 4 Ca (2 at 2.26 to 2.33 and 2 at 2.69 to 2.75 Å). O2 has 1 W at 1.94 Å and 4 Ca (3 at 2.32 to 2.53 and 1 at 3.00 Å). O3 has 1 W at 1.93 Å and 3 Ca (1 at 2.31, 1 at 2.32 and 1 at 2.37 Å). The shortest Ca–Ca distance is 3.21 Å and Ca–W 3.29 Å.", "Elemental O couldn't be calculated in AM05, so there is no formation energy.", "Magnetism: no moments survive from a start with parallel spins.", "Band gap (AM05): 3.22 eV, indirect, from the zone-boundary point k = (0.5, 0, 0) to Γ. The least direct gap is 3.43 eV, at Γ. Here k is in the reciprocal axes of the conventional cell."]}, "run_times": {"this_calculation": ["VASP, AM05 single point, 2 runs (20 atoms): 3.7 min (90 k-points) and 9.1 min (24 k-points, spin-polarised, light settings) on 32 vCPUs (AMD EPYC).", "The learned potential PET-OMat, finite-difference Hessian to precondition DFT's relaxation (20 atoms): 8 s on 4 vCPUs (Intel Xeon).", "VASP, AM05 relaxation (20 atoms, 24 k-points, 3 steps): 3.2 min on 32 vCPUs (Intel Xeon).", "VASP, AM05 single point with band energies (20 atoms, 36 k-points, bands at 147 k-points): 6.4 min on 32 vCPUs (AMD EPYC).", "Together these used 12 vCPU-hours."]}}